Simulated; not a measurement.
{"formula": "Ni12SiB5", "space_group": "Immm", "property": "optical response and colour of a metal", "method": {"name": "r²SCAN", "program": "dft", "known_error": "In our tests on 21 metals, its reflectance near 633 nm missed the measured one by 4 percentage points in the median, but by 19 to 28 in copper, TiN and AuAl₂, and in an earlier test by 38 in VN."}, "notes": ["The spectrum is that of independent particles, without local fields or spin–orbit coupling. The free electrons' damping isn't calculated, but taken as 0.1 eV. The transitions between bands are smeared by 0.1 eV, and their lifetimes, which would smooth peaks and dips, are left out.", "A reflectance is a flat surface's at normal incidence, and the colour is that of its mirror reflection in daylight. They and ε are means over polarisations. The film is free-standing and has that mean ε, and the sunlight is AM1.5G. The sphere is far smaller than the wavelength, and a value for a range is a mean over photon energy.", "The lowest plasmon is taken as the first energy at which ε₁ rises through zero with an ε₂ under 2, or under 5 if that zero is sharp. The strongest peak of energy loss can lie far higher. Over 8 eV ε₁ often grazes zero, so the plasmon can be many eV wide, and another zero could have counted. Its energy hasn't been tested against measurement."], "values": {"unscreened_plasma_energy_of_free_electrons_eV": 2.83, "least_unscreened_plasma_energy_over_polarisations_eV": 2.64, "polarisation_of_plasmon_and_onset": "along b", "lowest_plasmon_eV": 21.6, "interband_onset_eV": null, "reflectance_percent": {"450 nm": 54, "550 nm": 58, "633 nm": 61, "650 nm": 61}, "permittivity_at_633_nm": {"ε1": -6.6, "ε2": 20}, "interband_ε2": {"0.5 eV": 122, "0.75 eV": 77, "1 eV": 45, "1.25 eV": 32, "1.5 eV": 26, "2 eV": 20, "3 eV": 9.8, "5 eV": 7.6}, "plasmonic_quality_−ε1/ε2_at_633_nm": 0.32, "colour_CIELAB": {"L*": 81, "a*": -1, "b*": 4, "C*": 4}, "sunlight_absorbed_by_an_opaque_piece_percent": 36, "daylight_through_a_10_nm_film_percent": 24, "width_of_hyperbolic_range_eV": 0.0, "absorption_of_a_small_sphere_in_water_um2_per_um3": {"400 to 700 nm": 19, "700 to 1350 nm": 4.6}, "mean_interband_ε2_from_800_to_2500_nm": 55}, "structure": {"cell": {"a": 6.59, "b": 6.627, "c": 7.443}, "sites": [["Ni", "8l", 0, 0.1849, 0.2684], ["Ni", "8m", 0.3119, 0, 0.1719], ["Ni", "8n", 0.2132, 0.3151, 0], ["Si", "2a", 0, 0, 0], ["B", "2c", 0.5, 0.5, 0], ["B", "4h", 0, 0.3422, 0.5], ["B", "4j", 0.5, 0, 0.3796]], "relaxed_in": "r²SCAN", "starting_structure": "a calculated one from the Alexandria database"}, "ground_state": {"method": "r²SCAN", "program": "dft", "energy_above_hull_meV_per_atom": 31, "magnetic_order": "none"}, "notes_on_the_results": {"notes": ["The free electrons' plasma energy is 2.83 eV (2.6 along a, 3.2 along b and 2.6 along c). The plasmon is given for light polarised along b, where the crystal conducts best. That polarisation's ε₁ first rises through zero at 3.39 eV, but with an ε₂ of 6.7 that is too damped to count as a plasmon. The lowest zero that is sharp, or has little loss, is the plasmon at 21.60 eV.", "For light polarised along b, the ε₂ of the transitions between bands is already over 1 at 0.3 eV, the lowest energy that is looked at, so no onset is given. A clear window, in which it stays under 1 just above the plasmon, is looked for only where the plasmon lies under 5 eV.", "At 633 nm, depending on the polarisation, it reflects 59% along a, 59% along b and 65% along c, a contrast of 6 points.", "The absorption of a small sphere of it in water has no strong, clear peak between 0.5 and 5 eV, but rises to 49 μm² per μm³ by 5 eV. The sphere's plasmon needs ε₁ near −3.5 and a small ε₂.", "From 5.36 eV to 8 eV, the highest that is looked at, ε₁ is negative for one polarisation and positive for another, and that is the widest of several such stretches. But to count as hyperbolic it has to be larger in size than ε₂ in both, and no such range is 0.05 eV wide. Within that stretch it comes nearest at 6.36 eV, where ε is −1.8 + 6.5i along a, 2.5 + 6.0i along b and −0.43 + 5.8i along c."]}, "run_times": {"this_property": ["r²SCAN single point with independent-particle optics (18 atoms, 432 k-points, 237 bands, k·p interpolation between the k-points): 94 s on 16 vCPUs (AMD EPYC)."]}}